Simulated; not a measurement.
{"step": "W(C6H6)2* → W(cyclo[CCHCHCHCHCH])(C6H6)* + H*", "abbreviations": {"C6H6": "benzene, C6H6"}, "face": "tetragonal WSi₂(112)", "about": "Part of a network of reactions for the thermal atomic layer deposition of WSi2 on itself. The slab was cut from the crystal at rev-vdW-DF2's lattice (a = 3.226, c = 7.858 Å), and is 8.4 Å thick, with its lowest 57% of atoms held and Si outermost. In rev-vdW-DF2 it had the lowest surface energy of 19 endings of 9 low-index faces that aren't polar, each in its smallest cell, at chemical potentials midway between those of the film's equilibria with its two neighbouring solids. In rev-vdW-DF2's tests of this slab with Cl, CO and an adatom, a finer k-mesh than the energies' moved an energy of adsorption by up to 0.005 eV (0.3%), a wider cell (where the site was the same) by 0.04 eV (2.4%), and more held layers by 0.09 eV (5.5%), where the percentages are of those energies' mean size. Its outer atoms shift off their symmetric places, in patterns that lie within 0.02 eV a cell of one another. The film is taken to be this form of the crystal, though it may grow in another, or be amorphous.", "method": "Plane-wave PAW DFT in our DFT code. rev-vdW-DF2 made the structures and vibrations, from starts that learned potentials proposed, and r²SCAN+rVV10, optB88-vdW and RPBE are single points on those structures. optB88-vdW is close kin to rev-vdW-DF2, so their agreement shows little, and RPBE has no dispersion, so it binds large fragments too weakly. A star marks what is adsorbed. Each fragment is alone in its cell on a clean face, where a film that grows is crowded and rough. Energies are electronic, with no zero-point energy unless they say so. The slab is W32Si80, with its lowest 64 atoms held, in a cell of 1.66 nm² by 27.5 Å, with a dipole correction. Its k-mesh is 2×2 shifted for structures and 3×3 shifted for energies, which are extrapolated from a Gaussian smearing of 0.2 eV. Each energy had a search for lower electronic states. rev-vdW-DF2's also tested for a magnet, and the other methods have spin only where it found one. Wavenumbers are with the slab held still, so by the reduced mass the stretch of a bond to one of its atoms is too low, by up to about half where that atom is much the lighter. Reactants and products are each at their lowest found, and apart, from runs that aren't among those timed here. For a metal complex that any cycle doses, a whole silane, H2, O2, O3 and N2O, that is only among the forms in which it lands from the gas. Free molecules and solids were relaxed in rev-vdW-DF2 too, in cells and meshes of their own, and each method has one cutoff for them and the slab. Atoms count as bonded within 1.22 times the sum of their covalent radii plus 0.1 Å, and hollows of different stacking aren't told apart.", "search": "The learned potential PET-MAD began 18 scans and 40 guesses with the bonds half made, and refined the lowest, which it also tried at 24 other places. Another learned potential climbed from 32 copies of the lowest tops. A second search began from a low pose of W(C6H6)2* that DFT had relaxed. DFT tried 5 of the lowest paths, and a lower one may exist. Moves between sites and conformers are taken to be faster than the step. One calculator jumped between all these structures, which is the likely cause of any warning on its trajectory's energy.", "known_errors": ["Against 15 barriers of small molecules on Ru, Rh, Ir and NiAl, derived from measurements (three are those of functionals that match molecular beams, one of them RPBE), the mean absolute error was 0.41 eV (46% of the mean size) in rev-vdW-DF2, 0.50 (55%) in r²SCAN+rVV10, 0.35 (39%) in optB88-vdW and 0.16 (18%) in RPBE. On average rev-vdW-DF2 put the 7 from the gas 0.56 eV (77%) too low, the 5 splittings on the surface 0.29 eV (31%) too low and the 3 recombinations 0.28 eV (22%) too high. In rev-vdW-DF2, 29 differences between them of over 0.2 eV (0.87 on average) were 58% off, and 86% had the right sign. So rev-vdW-DF2 missed our pass mark (0.2 eV and 25%, with differences under 50% off and 85% right in sign). RPBE met it. Trends between faces are barely tested. No measured case had a halogen, a precursor or a large ligand, or was on Mo or a silicide.", "In all 26 whole reactions that were checked against tabulated enthalpies (of metal halides, carbonyls and RuO₄), all four methods put the way from the gaseous precursor to the film too far uphill, by a mean 1.6 to 1.9 eV a molecule (47% to 57% of the mean size). Their spread doesn't show this error, and how it's shared among the steps is unknown.", "A random 162 steps were searched again on PET-MAD alone, about three times as hard and from another seed. In rev-vdW-DF2 its top was over 0.1 eV lower (about 14% of a typical barrier) in 24, and that much higher in 11. Only 10 of the lower ones were converged saddles that lead to the products, and those were at most 0.5 eV lower.", "As a test of the program alone, VASP made r²SCAN+rVV10 single points on the same structures for 1099 steps of smaller fragments without spin. Its barriers differed from our DFT code's by a mean 0.004 eV (0.6% of their mean size), and by at most 0.03."], "outcome": "On the lowest proposed path DFT found no saddle, and its start relaxed straight to the products. The top is no stationary point: DFT relaxed it with its reacting coordinates held where PET-MAD's path was highest, and with springs on any other bond within the adsorbate that was about to part.", "reaction_energy_eV": {"rev-vdW-DF2": -2.1, "r²SCAN+rVV10": -2.36, "optB88-vdW": -2.14, "RPBE": -1.94, "range": "0.42 eV, 20% of their mean size (0.26 eV without RPBE)", "signs": "agree"}, "in_rev-vdW-DF2": {"apart": {"W(C6H6)2*": "no bond to the slab", "W(cyclo[CCHCHCHCHCH])(C6H6)*": "W to 5 Si and 2 W; C to 1 Si (×2)", "H*": "H to 1 Si"}, "along_the_path": {"top": {"eV_against_the_top_on_the_structures_mesh": 0.0, "parting_C18–H19_Å": 1.41, "bonded": "C to 1 Si"}, "after": {"eV_against_the_top_on_the_structures_mesh": -0.48, "parting_C18–H19_Å": 2.22, "bonded": "C to 1 Si"}}, "at_the_top": {"bonds_to_the_slab_Å": {"C18–Si(s)": [1.96]}, "own_bonds_Å": {"W1–C2": 2.29, "W1–C4": 2.34, "C2–C4": 1.42, "W1–C6": 2.28, "C4–C6": 1.42, "W1–C8": 2.27, "C6–C8": 1.43, "W1–C10": 2.33, "C8–C10": 1.42, "W1–C12": 2.27, "C2–C12": 1.43, "C10–C12": 1.42, "W1–C14": 2.31, "W1–C16": 2.31, "C14–C16": 1.41, "W1–C18": 2.27, "C16–C18": 1.45, "W1–H19": 1.8, "W1–C20": 2.29, "C18–C20": 1.46, "W1–C22": 2.31, "C20–C22": 1.41, "W1–C24": 2.28, "C14–C24": 1.43, "C22–C24": 1.42}, "bader_charge_e": 0.01, "bader_charges_e": {"W1": 1.25, "C2": -0.12, "C4": -0.09, "C6": -0.13, "C8": -0.12, "C10": -0.11, "C12": -0.13, "C14": -0.1, "C16": -0.11, "C18": -0.6, "C20": -0.12, "C22": -0.1, "C24": -0.14}, "work_function_eV": {"clean": 4.64, "with_it": 2.85}, "largest_move_of_a_slab_atom_Å": 0.21, "wavenumbers_cm-1": "209i 25 29 42 66 74 103 132 191 202 301 314 321 336 345 364 375 423 437 573 586 597 611 612 617 709 727 790 805 840 844 868 875 887 913 925 925 955 958 969 981 986 992 1001 1004 1031 1104 1120 1128 1132 1139 1236 1309 1326 1361 1398 1405 1406 1424 1435 1450 1477 1488 1714 3033 3055 3062 3072 3078 3088 3094 3097 3102 3103 3110", "structure_Å": "W1 0.00 0.00 3.71; C2 -1.58 1.65 3.83; H3 -2.62 1.63 3.49; C4 -0.56 2.16 3.00; H5 -0.82 2.43 1.97; C6 0.81 2.11 3.39; H7 1.58 2.41 2.68; C8 1.15 1.69 4.71; H9 2.18 1.71 5.05; C10 0.10 1.35 5.61; H11 0.36 0.99 6.61; C12 -1.24 1.23 5.16; H13 -2.02 0.89 5.85; C14 -0.89 -2.08 4.16; H15 -1.77 -2.33 4.75; C16 -1.01 -1.85 2.78; H17 -2.00 -1.87 2.31; C18 0.12 -1.45 1.97; H19 -0.13 -0.06 1.92; C20 1.42 -1.43 2.63; H21 2.29 -1.13 2.05; C22 1.54 -1.70 4.01; H23 2.52 -1.65 4.48; C24 0.39 -1.98 4.79; H25 0.48 -2.13 5.86; Si(s) 0.13 -1.46 0.01"}}, "notes": ["W(C6H6)2* is taken as it lands from the gas, with no full bond from its W to the slab. A form with one may be much lower, and may be the one in which it lands on another face.", "Whatever has over nine atoms other than H is in a wider cell than the rest. Each energy is taken against its own cell's clean slab.", "Another path has a saddle in rev-vdW-DF2, at +0.46 eV from this top."], "run_times": ["a search for a fragment's poses with the learned potential PET-MAD (137 atoms): 1,204 s on 16 vCPUs (AMD EPYC).", "a search for a step's saddles with the learned potential PET-MAD, 2 runs (137 atoms): 2,121 to 5,200 s each on 16 vCPUs (AMD EPYC, Intel Xeon).", "rev-vdW-DF2 search for a saddle and its ends in our DFT code, with the learned potential PET-MAD choosing the steps, 3 runs (137 atoms): 1,847 to 3,627 s each on 16 vCPUs (AMD EPYC, Intel Xeon).", "rev-vdW-DF2 relaxation of a slab in our DFT code (112 atoms): 51 s on 16 vCPUs (AMD EPYC).", "rev-vdW-DF2 single point on a slab in our DFT code, with a search for lower electronic states, 3 runs (112 to 137 atoms): 35 to 368 s each on 16 vCPUs (AMD EPYC).", "r²SCAN+rVV10 single point on a slab in our DFT code, with a search for lower electronic states, 2 runs (112 to 137 atoms): 165 to 215 s each on 16 vCPUs (AMD EPYC).", "optB88-vdW single point on a slab in our DFT code, with a search for lower electronic states, 2 runs (112 to 137 atoms): 77 to 110 s each on 16 vCPUs (AMD EPYC).", "RPBE single point on a slab in our DFT code, with a search for lower electronic states, 2 runs (112 to 137 atoms): 62 to 70 s each on 16 vCPUs (AMD EPYC).", "searches for saddles and their ends with a learned potential, and not DFT (137 atoms): 35 s on one shared H100.", "rev-vdW-DF2 force constants of an adsorbate by finite differences in our DFT code, 5 runs (137 atoms): 683 to 2,124 s each on 16 vCPUs (AMD EPYC, Intel Xeon)."]}